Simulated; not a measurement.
{"formula": "TiS3", "space_group": "P2_1/m", "property": "point defect", "of": {"defect": "N on S's site", "site": ["S", "2e", 0.6227, 0.25, 0.8254]}, "method": {"name": "HSE06 supercell at one k-point, with the atoms held where r²SCAN+rVV10 left them after a search in PBEsol, and corrected for its size", "program": "VASP 6.6.1, with our DFT code for the band gap and the permittivities, and pydefect 0.10.1 for the correction", "known_error": "Only two deep acceptors' levels were checked, which were 0.06 and 0.13 eV deeper than measured."}, "notes": ["Only the nearest neighbours are listed, so longer bonds may be left out."], "caution": "Some of these results are doubtful; see the notes after them.", "structure": {"cell": {"a": 4.996, "b": 3.403, "c": 8.818, "beta": 97.44}, "sites": [["Ti", "2e", 0.2155, 0.25, 0.3476], ["S", "2e", 0.0293, 0.25, 0.822], ["S", "2e", 0.6227, 0.25, 0.8254], ["S", "2e", 0.7381, 0.25, 0.4498]], "relaxed_in": "r²SCAN+rVV10", "starting_structure": "a measured one from the Crystallography Open Database"}, "values": {"host_band_gap_eV": 1.09}, "ground_state": {"method": "r²SCAN+rVV10", "program": "our DFT code", "energy_above_hull_meV_per_atom": 0, "magnetic_order": "none"}, "notes_on_the_results": {"notes": ["Charges from +1 to −1 were calculated, in a supercell of 48 atoms whose images lie 9.6 Å apart. There, at one mean-value k-point, away from Γ, VASP relaxed ten defect structures with PBEsol, and then, with r²SCAN+rVV10, the best at each charge that the defect held. A relaxation stops, often at its first step in the second functional, once it is predicted to gain under 4 meV more in the first or 8 meV in the second, and that gain is counted. One that runs out of steps may have up to 50 meV left. The size correction (after Kumagai and Oba) uses a static permittivity of 7 to 21 by axis, from our DFT code's perturbation theory with r²SCAN. That functional gives this crystal a direct gap of only 0.52 eV, so the permittivity is a rough one, from a coarse k-mesh that avoids the points of high symmetry. Of three sites it is on the one that is lowest at a charge of −1, by 0.01 and 0.78 eV in PBEsol. Its other charges were started only there, and on another site its levels may differ.", "VASP then ran HSE06 on three of the defect's structures and on the perfect cell, with the atoms held. Those are the states that were stable in r²SCAN or might become so, and the hybrid hasn't tested any other charge. The valence-band top is the perfect cell's highest level, moved by r²SCAN's step from its k-point to the true top, and the gap of 1.1 eV is HSE06's by our DFT code.", "As the Fermi level rises through the gap, the defect's charge goes from 0 to −1. (0/−1) lies 0.53 eV above the valence-band top and 0.55 eV below the conduction-band bottom. No positive state was found to be stable in the gap (though the crossing (+1/0) lies only 0.03 eV inside the valence band).", "Counting from the valence-band top, the study from r²SCAN+rVV10's energies, in the same gap, has (0/−1) at 0.48 eV.", "At a charge of −1, it has 1 S at 1.71 Å and 2 Ti at 1.99 Å, where S had 1 S at 2.04 Å, and lies 0.6 Å off the site. At a charge of 0, with one unpaired electron and 70% of the atoms' spin on one N and one S, it has 1 S at 1.64 Å, where S had 1 S at 2.04 Å, and lies 0.7 Å off the site.", "The remaining notes are on the crystal's structure and ground state.", "Learned potentials relaxed some other structures of this formula and put them higher, and DFT didn't calculate them, so one may still be lower.", "In r²SCAN+rVV10, a gap as narrow as this crystal's is often half the real one, or less."]}, "run_times": {"this_property": ["Our DFT code, r²SCAN single point, 2 runs (8 atoms): 4 s (72 k-points) and 7 s (288 k-points) on 4 vCPUs.", "Our DFT code, r²SCAN single point with band energies, 4 runs (8 atoms, 150 k-points): from 5 s (bands at 4 k-points) to 11 s (bands at 244 k-points) on 4 vCPUs, summing to 31 s.", "Our DFT code, HSE06 single point with band energies (8 atoms, 120 k-points, bands at 2 k-points): 48 s on 16 vCPUs (AMD EPYC).", "Our DFT code, r²SCAN DFPT permittivity and Born charges with their ground state (8 atoms, 70 k-points): 3.3 min on 4 vCPUs (Intel Xeon 6975P-C).", "Our DFT code, r²SCAN DFPT Γ-point phonons with their ground state (8 atoms, 70 k-points): 9.9 min on 4 vCPUs (Intel Xeon 6975P-C).", "pydefect, finite-size charge corrections, 11 runs: 2 to 3 s each on 4 vCPUs (AMD EPYC), summing to 27 s.", "Its runs, timed or not, include those on the perfect crystal, and the semilocal search for the defect's structures."]}}